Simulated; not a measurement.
{"formula": "CaS", "space_group": "Fm-3m", "property": "the optical frequencies, with the atoms that move in each", "method": {"name": "lattice dynamics at Γ, starting from the crystal as relaxed in MS2", "program": "VASP 6.6.1", "run_in": "MS2", "as_run": ["VASP calculated the vibrations at Γ from displacements in MS2, for the relaxed crystal."], "in_general": "The harmonic frequencies at the zone centre of the primitive cell are calculated in the ground state's own method and magnetic order, for a metal or an insulator. They leave out the longitudinal shift, anharmonicity and the rest of the zone, so they can't show that a crystal is stable. Against 15 or more crystals' measurements, r²SCAN's and HSE06's highest frequency was typically 2 or 3% off, more if soft. Our DFT code gives the force constants, or VASP the forces on displaced atoms, from which our own scripts take them. The scripts impose the crystal's symmetry and the acoustic sum rule, and find the modes."}, "notes": ["VASP calculated the vibrations at Γ from displacements in MS2, for the relaxed crystal."], "structure": {"cell": {"a": 5.688}, "sites": [["Ca", "4a", 0, 0, 0], ["S", "4b", 0.5, 0.5, 0.5]], "relaxed_in": "MS2", "starting_structure": "a measured one from the Crystallography Open Database"}, "values": {"lowest_optical_vibration_at_Γ_in_cm⁻¹": 230, "highest_vibration_at_Γ_without_the_longitudinal_shift_in_cm⁻¹": 230}, "notes_on_the_results": {"notes": ["Optical vibrations at Γ in cm⁻¹: 230 (×3). Its kinetic energy is 56% S and 44% Ca. In a polar crystal these are the transverse frequencies.", "Each element's frequency in cm⁻¹, if one of its atoms moved in every primitive cell, all in step, with the other atoms held, as a root mean square over sites and directions: Ca 153 and S 171. The root mean square of all the frequencies at Γ, with the three acoustic ones as zero, is 162 cm⁻¹."]}, "run_times": {"this_calculation": ["VASP, MS2 forces in one displaced cell for Γ phonons, 2 runs (2 atoms, 6×6×6 k-mesh): 22 to 32 s each on 16 vCPUs (AMD EPYC)."]}}